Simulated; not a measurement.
{"formula": "Sr8MgAu2", "space_group": "C2/m", "property": "electric field gradients and quadrupole couplings", "method": {"name": "r²SCAN", "program": "dft", "known_error": "These runs use's own PAW data, which differ from the ground state's."}, "notes": ["The gradients are for atoms at rest. Vzz is the tensor's principal value of largest size. A coupling is the size of eQVzz/h, for the isotope's tabulated quadrupole moment Q (Stone, IAEA, INDC(NDS)-0833, 2021). A site's number counts its element's sites in the structure's order.", "Spin–orbit coupling is left out, which can move the gradients at and beside Au. In our tests it moved some heavy elements' by next to nothing, and Bi's in Bi₂Se₃ by over half."], "caution": "Some of these results are doubtful; see the notes after them.", "structure": {"cell": {"a": 10.125, "b": 14.625, "c": 6.315, "beta": 103.47}, "sites": [["Sr", "4g", 0, 0.2483, 0], ["Sr", "4i", 0.3789, 0, 0.2043], ["Sr", "8j", 0.1944, 0.133, 0.5877], ["Mg", "2a", 0, 0, 0], ["Au", "4h", 0, 0.3151, 0.5]], "relaxed_in": "r²SCAN", "starting_structure": "a calculated one from the Alexandria database"}, "values": {"sites": {"Sr1": {"Vzz_1e21_V_per_m2": -4.33, "asymmetry": 0.62, "isotope": "87Sr", "quadrupole_coupling_size_MHz": 31.9, "highest_NQR_line_MHz": 5.15}, "Sr2": {"Vzz_1e21_V_per_m2": 4.72, "asymmetry": 0.36, "isotope": "87Sr", "quadrupole_coupling_size_MHz": 34.8, "highest_NQR_line_MHz": 5.73}, "Sr3": {"Vzz_1e21_V_per_m2": 3.06, "asymmetry": 0.99, "isotope": "87Sr", "quadrupole_coupling_size_MHz": 22.5, "highest_NQR_line_MHz": 3.44}, "Mg": {"Vzz_1e21_V_per_m2": -1.01, "asymmetry": 0.48, "isotope": "25Mg", "quadrupole_coupling_size_MHz": 4.87, "highest_NQR_line_MHz": 1.4}, "Au": {"Vzz_1e21_V_per_m2": -6.74, "asymmetry": 0.46, "Vzz_axis": "at 59° to its shortest bond (to Sr)", "isotope": "197Au", "quadrupole_coupling_size_MHz": 89.1, "highest_NQR_line_MHz": 46.1}}}, "ground_state": {"method": "r²SCAN", "program": "dft", "energy_above_hull_meV_per_atom": null, "magnetic_order": "none"}, "notes_on_the_results": {"notes": ["By Löwdin's projections in the DFT code, Au's d orbitals hold 9.68 electrons, and dxy + dx²−y² − (dxz + dyz)/2 − dz² is +0.01, with z along the axis of Vzz. These counts move charge from anions to cations, so they compare only between sites with like neighbours, and to about 0.03 electron. A positive imbalance makes Vzz more positive, but uneven p orbitals, which aren't counted, often outweigh it.", "The gradient at Au is less sure than the known error says. Those of linear gold(I) were 11 to 38% too small, and those of square-planar gold(III) up to 1.9 mm/s off, most of all where the measured one is near zero.", "At Sr1, Sr2, Sr3 and Mg, a coarser mesh of k-points may change the gradient by up to a quarter, or by 0.04 × 10²¹ V/m² where it is small.", "Where the asymmetry is near 1, Vzz's sign and axis say little.", "The remaining notes are on the crystal's structure and ground state.", "We don't give the energy above the hull, which is in doubt."]}, "run_times": {"this_property": ["r²SCAN single point with electric field gradients (11 atoms, 441 k-points): 5.0 min on 4 vCPUs (Intel Xeon).", "r²SCAN single point with electric field gradients on a coarser k-mesh as a check (11 atoms, 200 k-points): 70 s on 4 vCPUs (Intel Xeon).", "r²SCAN single point (11 atoms, 200 k-points): 15 s on 16 vCPUs (AMD EPYC).", "Together these used 29 vCPU-minutes."]}}